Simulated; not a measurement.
{"material": "amorphous Ge₂₉As₂₁Te₄₂Se₈", "nominal_atomic_percent": {"As": 21.0, "Ge": 29.0, "Se": 8.0, "Te": 42.0}, "how_its_cells_were_made": "A learned potential (a NEP) cooled 6 melts of about 100 atoms (starting temperature 1200 K) at 0.7 K/ps, under 0.3 GPa, and another, PET-MAD, annealed them. VASP, in r²SCAN+rVV10 without spin, then relaxed each glass's atoms and volume at 0 K. The melts were cooled under a load, which was chosen to bring six trial glasses near their measured densities. So fast a quench leaves more disorder than a real glass has, and the composition may really crystallise or unmix.", "cells": 6, "density": {"method": "The volume that VASP's r²SCAN+rVV10 gave after the learned potential's quench.", "known_error": "It was about 4% under the measured density in 32 chalcogenide glasses and films.", "g_per_cm3": 5.14}, "thermal_conductivity": {"method": "Calculated by the harmonic theory of Allen and Feldman, in r²SCAN+rVV10 without spin, by our plane-wave PAW DFT code. That relaxed each cell's atoms again at its volume, to 0.003 eV/Å, and found its force constants by perturbation theory, at 300 eV and Γ. They were interpolated to 4×4×4 wavevectors, with the long-ranged forces of the Born charges. Those forces are left out in cells 1, 5 and 6, where the filled and empty levels at that k-point, which may be a defect's, lie within 0.5 eV, and the levels there are smeared by 0.05 eV. A mode's diffusivity sums its couplings to the others by the heat flux, and we gave that sum's delta function a Gaussian's standard deviation of 0.33 to 0.36 meV, which is four spacings of the lower half of the modes. The modes have Bose–Einstein statistics, and the structure is frozen at every temperature. Anharmonicity, the long free paths of sound waves, any electrons' heat and a film's interfaces are left out.", "known_error": "It usually reads low, and it failed its check on changes. For about 35 chalcogenide glasses and films at room temperature, it gave a median of about 0.75 of the measured value, and 0.6 to 1.15 for eight in ten. Most bulk selenides read about 0.7, as did Ge₂Sb₂Te₅, the best-measured film, while one laboratory's films and two Te-rich glasses mostly read high. It followed the changes among bulk Ge–Ga–Se glasses, but among like tellurides it did worse than assuming none. Other temperatures are unchecked, and many such glasses soften or crystallise below 600 K.", "numerical_tests": "In tests on about ten chalcogenide cells, another k-point moved the value at 300 K by up to 4%, and the recommended 500 eV by about 1% at most. Leaving out the Born charges' forces lowered it by 2 to 6%. VASP's force constants, with our own sum, gave 7% more in one cell. Twice the atoms moved GeSe₂'s by −1 ± 3%.", "cautions": ["Some of these results are doubtful; see the notes after them."], "at_300_k_w_per_m_k": 0.136, "its_standard_error_over_the_cells": 0.002, "by_cell_at_300_k_w_per_m_k": {"1": 0.142, "2": 0.138, "3": 0.134, "4": 0.135, "5": 0.13, "6": 0.138}, "thermal_diffusivity_at_300_k_mm2_per_s": 0.107, "by_temperature_w_per_m_k": {"100 K": 0.126, "150 K": 0.132, "200 K": 0.134, "250 K": 0.135, "300 K": 0.136, "400 K": 0.137, "500 K": 0.137, "600 K": 0.137}, "notes_on_the_results": {"cautions": ["In cell 1, some interpolated modes away from Γ are imaginary, and are left out."]}}, "minimum_thermal_conductivity": {"method": "Cahill and Pohl's formula, for comparison, with the speeds of sound from Voigt's averages of VASP's r²SCAN+rVV10 elastic constants. For those a learned potential proposed how the ions follow a strain.", "known_error": "It reads high. For about 35 chalcogenides, the value at 300 K was a median 1.3 times the measured one, and 1.1 to 2.1 for eight in ten. Such cells' Young's moduli average about 14% under the measured ones, so the speeds are probably a little low.", "longitudinal_and_transverse_speeds_km_per_s": [2.38, 1.29], "at_300_k_w_per_m_k": 0.27, "at_high_temperature_w_per_m_k": 0.28}, "thermodynamics": {"method": "Our harmonic sums over the same r²SCAN+rVV10 modes of our DFT code, at constant volume.", "known_error": "They weren't checked against measurements. They leave out anharmonicity, expansion, the glass transition and the configurational entropy.", "heat_capacity_j_per_g_k": {"100 K": 0.191, "150 K": 0.222, "200 K": 0.236, "250 K": 0.243, "300 K": 0.248, "400 K": 0.252, "500 K": 0.254, "600 K": 0.255}, "vibrational_entropy_at_300_k_j_per_k_and_mole_of_atoms": 43.7, "zero_point_energy_mev_per_atom": 23.5}, "vibrations": {"method": "Our sums over the same harmonic r²SCAN+rVV10 modes and Allen–Feldman diffusivities of our DFT code, with the cells pooled. A participation ratio is 1 where all atoms share a mode's energy equally.", "known_error": "They weren't checked against measurements. In four cells of various glasses, VASP's wavenumbers agreed within about 5 cm⁻¹ (root mean square). So small a cell describes the lowest band poorly, and overstates a localised mode's participation ratio.", "columns": ["per cent of the modes", "their mean diffusivity in mm²/s", "per cent of the conductivity at 300 K", "their mean participation ratio at Γ", "per cent of the infrared intensity at Γ, by the Born charges of cells 2, 3 and 4"], "by_wavenumber_per_cm": {"0 to 20": [2.4, 0.505, 11.9, 0.32, 0.2], "20 to 40": [9.5, 0.273, 25.3, 0.41, 2.4], "40 to 60": [12.9, 0.197, 24.6, 0.43, 4.9], "60 to 80": [13.4, 0.146, 18.9, 0.44, 6.1], "80 to 100": [10.0, 0.096, 9.1, 0.39, 6.0], "100 to 120": [5.8, 0.048, 2.6, 0.24, 7.5], "120 to 140": [4.7, 0.024, 1.1, 0.14, 6.3], "140 to 160": [6.0, 0.023, 1.3, 0.14, 10.0], "160 to 180": [5.2, 0.017, 0.8, 0.11, 5.8], "180 to 200": [6.0, 0.016, 0.9, 0.1, 8.9], "200 to 220": [7.4, 0.021, 1.4, 0.13, 14.2], "220 to 240": [7.6, 0.02, 1.3, 0.13, 13.8], "240 to 260": [5.5, 0.014, 0.6, 0.09, 7.9], "260 to 280": [2.8, 0.006, 0.2, 0.06, 4.6], "280 to 300": [0.7, 0.001, 0.0, 0.03, 1.5]}}, "dielectric_response": {"method": "Perturbation theory in r²SCAN+rVV10 by our DFT code, on one shifted k-point, with the ions' part from the harmonic modes at Γ. One soft mode can dominate that part in a cell, so these are medians over cells 2, 3 and 4.", "known_error": "These weren't checked against measurements, and defect levels in a quenched cell's gap can inflate them. In 99 chalcogenide cells the electronic constant was a median 6% above that of a method in VASP, and the static one 9%. In cells 2, 3 and 4, the program warned that the k-points may be too few for this response.", "electronic_dielectric_constant": 14.1, "static_dielectric_constant": 20.9, "mean_born_charges_e": {"As": 0.17, "Ge": 2.04, "Se": -1.9, "Te": -1.16}}, "run_times": ["r²SCAN+rVV10 relaxation, perturbation theory and Allen–Feldman sums in our DFT code, 3 runs (97 to 103 atoms): 969 to 2,946 s each on 16 vCPUs (AMD EPYC).", "r²SCAN+rVV10 relaxation, perturbation theory with a field and Allen–Feldman sums in our DFT code, 3 runs (97 to 103 atoms): 1,084 to 3,358 s each on 16 vCPUs (AMD EPYC)."]}